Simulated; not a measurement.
{"formula": "Ag4CuCl5", "space_group": "R3m", "property": "effective masses", "method": {"name": "r²SCAN+rVV10 without spin–orbit coupling or phonons, as the bare bands' conductivity masses, averaged over each edge's carriers at 300 K", "program": "The DFT code and BoltzTraP2 26.3.1"}, "notes": ["A carrier's mass is the harmonic mean over directions.", "The distance to the next band is the least at one k-point, among the states within 0.1 eV of the edge.", "Spin–orbit coupling splits a degenerate valence top, and can make the holes' density-of-states mass lighter.", "Values are capped at 50 mₑ. A heavier mass is only rough, and the interpolation's noise can make it far too light.", "The remaining notes are on the crystal's structure and ground state.", "r²SCAN binds monovalent Cu in halides too weakly against divalent Cu and the metal, by 0.3 to 0.5 eV for each Cu atom in our tests against measurement. So it makes the real CuCl, CuBr and CuI unstable, and halides with less Cu too stable.", "r²SCAN+rVV10 puts Cu's and Ag's filled d levels too high, so such a compound's gap is typically 1 to 2 eV too narrow, and can close."], "caution": "Some of these results are doubtful; see the notes after them.", "values": {"electron_mass_mₑ": 0.32, "electron_masses_by_direction_mₑ": {"in the ab plane": 0.38, "along c": 0.23}, "electron_density_of_states_mass_mₑ": 0.31, "effective_density_of_conduction_states_at_300_K_per_cm3": 4.3e+18, "conduction_bottom_at": "Γ", "distance_to_the_next_conduction_band_eV": 0.86, "hole_mass_mₑ": 3.1, "hole_masses_by_direction_mₑ": {"in the ab plane": 2.1, "along c": "over 50"}, "hole_density_of_states_mass_mₑ": 4.4, "effective_density_of_valence_states_at_300_K_per_cm3": 2.3e+20, "valence_top_at": "Γ", "distance_to_the_next_valence_band_eV": 0.0}, "structure": {"cell": {"a": 3.831, "c": 55.392}, "sites": [["Ag", "3a", 0, 0, 0], ["Ag", "3a", 0, 0, 0.1943], ["Ag", "3a", 0, 0, 0.4029], ["Ag", "3a", 0, 0, 0.5972], ["Cu", "3a", 0, 0, 0.7953], ["Cl", "3a", 0, 0, 0.0446], ["Cl", "3a", 0, 0, 0.2389], ["Cl", "3a", 0, 0, 0.4477], ["Cl", "3a", 0, 0, 0.6418], ["Cl", "3a", 0, 0, 0.8359]], "relaxed_in": "r²SCAN+rVV10", "starting_structure": "a calculated one from the Alexandria database"}, "ground_state": {"method": "r²SCAN+rVV10", "program": "dft", "energy_above_hull_meV_per_atom": 89, "magnetic_order": "none"}, "notes_on_the_results": {"notes": ["Holes, whose edge lies at Γ: 2.07 mₑ in the ab plane and 2600 along c, with a harmonic mean of 3.10. Their density-of-states mass, with all bands and valleys, is 4.36 mₑ. Two bands meet at the edge, to within 5 meV.", "The gap of these bands, 0.46 eV, is well under HSE06's with spin–orbit coupling, 1.78, so a light band's mass is probably too light."], "on_the_method": {"known_error": "We have no test on bands as narrow as its holes', whose masses depend strongly on the functional, and whose real carriers often hop as small polarons."}}, "run_times": {"this_property": ["r²SCAN+rVV10 single point with band energies, 2 runs (10 atoms, 121 k-points): 15 s (bands at 1 k-point) and 22 s (bands at 32 k-points) on 4 vCPUs (Intel Xeon).", "r²SCAN+rVV10 single point with band energies, 5 runs (10 atoms, 121 k-points): from 8 s (bands at 52 k-points) to 43 s (bands at 320 k-points) on 16 vCPUs (Intel Xeon), summing to 2.0 min.", "BoltzTraP2, band interpolation and Boltzmann transport (10 atoms, 4 bands, 174 irreducible k-points): 9 s on 4 vCPUs (Intel Xeon).", "Together these used 35 vCPU-minutes."]}}